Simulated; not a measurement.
{"formula": "LaNiCuSi2", "space_group": "I-4m2", "property": "electric field gradients and quadrupole couplings", "method": {"name": "r²SCAN", "program": "our DFT code", "known_error": "In our tests on 74 crystals, 83 quadrupole couplings of various elements lay typically 10% from the measured ones, and within 25% four times in five, though small ones can be far off."}, "notes": ["The gradients are for atoms at rest. Vzz is the tensor's principal value of largest size. A coupling is the size of eQVzz/h, for the isotope's tabulated quadrupole moment Q (Stone, IAEA, INDC(NDS)-0833, 2021).", "The gradient at Ni is less sure than the known error says. In our repeats of gradients over 0.3 × 10²¹ V/m² that passed our other checks, our DFT code's and VASP's sizes differed by over a quarter at 17 of 48 sites of Ni and 12 of 44 of Ir, against 4% of all others."], "caution": "Some of these results are doubtful; see the notes after them.", "structure": {"cell": {"a": 4.137, "c": 9.704}, "sites": [["La", "2a", 0, 0, 0], ["Ni", "2c", 0, 0.5, 0.25], ["Cu", "2d", 0, 0.5, 0.75], ["Si", "4e", 0, 0, 0.371]], "relaxed_in": "r²SCAN", "starting_structure": "a calculated one from the Materials Project"}, "values": {"sites": {"La": {"Vzz_1e21_V_per_m2": 0.97, "asymmetry": 0.0, "isotope": "139La", "quadrupole_coupling_size_MHz": 4.84, "highest_NQR_line_MHz": 1.04}, "Ni": {"Vzz_1e21_V_per_m2": -0.27, "asymmetry": 0.0, "isotope": "61Ni", "quadrupole_coupling_size_MHz": 1.04, "highest_NQR_line_MHz": 0.522}, "Cu": {"Vzz_1e21_V_per_m2": -0.2, "asymmetry": 0.0, "Vzz_axis": "along c", "isotope": "63Cu", "quadrupole_coupling_size_MHz": 1.06, "highest_NQR_line_MHz": 0.529}, "Si": {"Vzz_1e21_V_per_m2": 2.61, "asymmetry": 0.35}}}, "ground_state": {"method": "r²SCAN", "program": "our DFT code", "energy_above_hull_meV_per_atom": 15, "magnetic_order": "none"}, "notes_on_the_results": {"notes": ["By Löwdin's projections, Cu's d orbitals hold 9.67 electrons, and dxy + dx²−y² − (dxz + dyz)/2 − dz² is +0.01, with z along the axis of Vzz. These counts move charge from anions to cations, so they compare only between sites with like neighbours, and to about 0.03 electron. A positive imbalance makes Vzz more positive, but uneven p orbitals, which aren't counted, often outweigh it.", "At La, Ni and Si, a coarser mesh of k-points may change the gradient by up to a quarter, or by 0.04 × 10²¹ V/m² where it is small.", "The remaining notes are on the crystal's structure and ground state.", "The crystal lies 15 meV per atom above another structure of this formula, one built by analogy with a form of LaNiCuSn₂, in space group P4/nmm."]}, "run_times": {"this_property": ["Our DFT code, r²SCAN single point with electric field gradients, 2 runs (5 atoms): 32 s (2,304 k-points) and 42 s (4,800 k-points) on 4 vCPUs (AMD EPYC).", "Our DFT code, r²SCAN single point (5 atoms, 1,125 k-points): 17 s on 4 vCPUs (AMD EPYC).", "Together these used 6.1 vCPU-minutes."]}}